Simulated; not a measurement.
{"formula": "C16H32CoN6O14", "space_group": "P-1", "property": "magnetic ground state among collinear orders", "method": {"name": "r²SCAN+rVV10", "program": "dft", "known_error": "On insulators without a U in our tests, it told rightly whether a magnet has a net moment or is an antiferromagnet in 124 of 135, missed measured ordered moments by 0.4 μB on average, and gave an order to 9 of 22 that really have none. Its competing phases and elements may have used any of our builds. Put on one zero, their energies agreed within 0.13 meV per atom in nine of ten, but about one magnetic run in fifty ended in another state."}, "notes": ["The moments are spins alone, and a site's is that within a sphere whose radius is about 0.4 of its atom's shortest bond.", "Without a U, the gap in r²SCAN+rVV10 of a compound with moments on an open d shell can be several times too narrow."], "caution": "Some of these results are doubtful; see the notes after them.", "structure": {"cell": {"a": 7.426, "b": 8.741, "c": 9.747, "alpha": 108.47, "beta": 96.24, "gamma": 96.22}, "sites": [["N", "2i", 0.0184, 0.1334, 0.3229], ["N", "2i", 0.0612, 0.1726, 0.2106], ["N", "2i", 0.0858, 0.2588, 0.4447], ["H", "2i", 0.0375, 0.3708, 0.6562], ["H", "2i", 0.0553, 0.8389, 0.4241], ["H", "2i", 0.1476, 0.7347, 0.0133], ["H", "2i", 0.2032, 0.8784, 0.1654], ["H", "2i", 0.217, 0.3828, 0.065], ["H", "2i", 0.2635, 0.1405, 0.8896], ["H", "2i", 0.2473, 0.4784, 0.8647], ["H", "2i", 0.2831, 0.5814, 0.6158], ["H", "2i", 0.3169, 0.9709, 0.8957], ["H", "2i", 0.3245, 0.6486, 0.852], ["H", "2i", 0.3338, 0.0313, 0.4048], ["H", "2i", 0.3891, 0.6551, 0.2137], ["H", "2i", 0.4195, 0.7521, 0.4823], ["H", "2i", 0.4438, 0.147, 0.0918], ["H", "2i", 0.4927, 0.9457, 0.3384], ["H", "2i", 0.4917, 0.1291, 0.242], ["Co", "1a", 0, 0, 0], ["C", "2i", 0.0637, 0.2523, 0.5882], ["C", "2i", 0.1591, 0.3269, 0.2588], ["C", "2i", 0.1768, 0.3837, 0.412], ["C", "2i", 0.2283, 0.2023, 0.6632], ["C", "2i", 0.2339, 0.4242, 0.1833], ["C", "2i", 0.2699, 0.5377, 0.4976], ["C", "2i", 0.3277, 0.576, 0.2674], ["C", "2i", 0.3454, 0.6315, 0.4218], ["O", "2i", 0.1061, 0.8305, 0.0805], ["O", "2i", 0.2271, 0.5916, 0.8847], ["O", "2i", 0.2618, 0.0667, 0.9494], ["O", "2i", 0.266, 0.2679, 0.7996], ["O", "2i", 0.3099, 0.0966, 0.5855], ["O", "2i", 0.3817, 0.9899, 0.3118], ["O", "2i", 0.4528, 0.8278, 0.8282]], "relaxed_in": "r²SCAN+rVV10", "starting_structure": "a measured one from the Crystallography Open Database"}, "values": {"magnetic_order": "ferromagnetic", "kind_of_order_is_decided_in_this_method": false, "net_moment_μB_per_formula_unit": 3.0, "magnetisation_T": 0.059, "site_moments_μB": {"Co": 2.6}}, "ground_state": {"method": "r²SCAN+rVV10", "program": "dft", "energy_above_hull_meV_per_atom": 154}, "notes_on_the_results": {"notes": ["Its volume ends 6% smaller than in the measured structure from which it began. The calculation leaves out thermal and zero-point expansion.", "The magnetic order is undecided, since the lowest states are too close to rank with confidence. One of them has opposed spins and no net moment, and the values are for another. The spins lie 7.4 Å or more apart and hardly couple, so they would be paramagnetic at all but the lowest temperatures.", "This is the lowest state found from nine collinear starts. With the full k-points, and relaxed only where that promised a gain, the best other state, in which the share of Co–Co pairs that are opposed is none at 7.43 Å, none at 8.74 Å and all at 9.75 Å, lies within 0.1 meV per Co of it.", "Other spin states of Co were relaxed from the one that is given, of a net 3 μB per Co, with any net moment held. They kept its symmetry, so another distortion could lower them. The state of 1 μB lies 206 meV per Co higher."]}}